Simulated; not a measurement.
{"formula": "BaMnS3", "space_group": "C2/c", "property": "orbital make-up of the electronic states", "method": {"name": "r²SCAN, with Löwdin's projections of the states", "program": "our DFT code", "known_error": "In our tests on 61 crystals, our DFT code and VASP agreed within 0.05 eV on a centre and 1 point on a share nine times in ten, but another choice of orbitals often changes a share by 10 to 60% of itself, and typically moves a centre by 0.1 eV, or by 0.3 for an early metal's d and 0.7 for a metal's p."}, "notes": ["Our DFT code projects the states on free atoms' orbitals, made orthogonal by Löwdin's method, and our own script averages over energy, so counts and shares are approximate.", "A shell's centre is the mean energy of the middle 80% of its filled states, over all its element's atoms, and its marks are the means around their 10% and 90% points. Its count includes its share of the bonds, so a formally empty shell has one too.", "Energies are from the valence-band top, and states are counted down to −12 eV, or −17 for Ba 5p and S 3p. A shell may have gaps between its marks, so its centre is a mean and needn't be a level. Weight in a distant band can pull a mark far out, and the centre too.", "The shares of the highest filled and the lowest empty state are means over any states that are degenerate with them. Those within 0.3 eV can differ, since a flatter band nearby can outweigh that state.", "The rest of the states lies in shells that aren't named, such as most elements' outer s, or in no orbital, as between the atoms. Most metals' empty p shells aren't projected on, so their neighbours' counts and shares take in part of that weight.", "The empty d shell of Ba is projected on for the shares, and not for the counts.", "The d shell of Ba is wide enough to take in part of the neighbours' states, so its weight in the filled states can be too high.", "These states are calculated without spin–orbit coupling, which would split Ba 5p.", "The remaining notes are on the crystal's structure and ground state.", "r²SCAN can choose the wrong magnetic order, or give one to a crystal that really has none."], "caution": "The crystal's structure or ground state is in some doubt; see the notes after the results.", "values": {"filled_shells": {"Ba 5p": {"electrons_per_atom": 6.0, "centre_eV": -12.7, "lower_mark_eV": -13.4, "upper_mark_eV": -11.9}, "Mn 3d": {"electrons_per_atom": 5.3, "centre_eV": -3.45, "lower_mark_eV": -4.8, "upper_mark_eV": -1.8}, "S 3p": {"electrons_per_atom": 4.9, "centre_eV": -2.59, "lower_mark_eV": -4.7, "upper_mark_eV": -0.6}}, "shares_within_0.3_eV_of_the_valence_band_top_percent": {"S 3p": 94, "Ba 5d": 2, "Mn 3d": 1, "the rest": 2}, "shares_within_0.3_eV_of_the_conduction_band_bottom_percent": {"Mn 3d": 45, "S 3p": 40, "Ba 5d": 10, "the rest": 4}, "shares_of_the_highest_filled_state_percent": {"S 3p": 93, "Ba 5d": 3, "Mn 3d": 3, "the rest": 1}, "shares_of_the_lowest_empty_state_percent": {"S 3p": 44, "Mn 3d": 40, "Ba 5d": 12, "the rest": 3}}, "structure": {"cell": {"a": 6.718, "b": 11.58, "c": 5.799, "beta": 95.71}, "sites": [["Ba", "4e", 0, 0.3317, 0.25], ["Mn", "4a", 0, 0, 0], ["S", "4e", 0, 0.8402, 0.25], ["S", "8f", 0.2393, 0.0787, 0.2778]], "relaxed_in": "r²SCAN", "starting_structure": "a calculated one from the Open Quantum Materials Database"}, "ground_state": {"method": "r²SCAN", "program": "our DFT code", "energy_above_hull_meV_per_atom": 0, "magnetic_order": "antiferromagnetic"}, "notes_on_the_results": {"notes": ["The highest energy at which Ba 5p holds most of the states is −12.43 eV, with no empty range between that and the next filled states.", "The remaining notes are on the crystal's structure and ground state.", "Without a U, the gap in r²SCAN of a compound with moments on an open d shell can be several times too narrow."]}, "run_times": {"this_property": ["Our DFT code, r²SCAN single point with density of states, 2 runs (20 atoms, 75 k-points, 450-point k-mesh for the density of states, spin-polarised): 62 to 63 s each on 16 vCPUs (AMD EPYC).", "Of these, the runs added for the analysis of the shells (methods run: r²SCAN) used 17 vCPU-minutes.", "Of these, the runs added for the analysis of the band edges (methods run: r²SCAN) used 17 vCPU-minutes.", "A calculation may also rest on runs that weren't added for it."]}}